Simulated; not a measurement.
{"formula": "Na3InCr2S6", "space_group": "C2/m", "property": "refractive index and optical absorption", "method": {"name": "r²SCAN by independent particles, moved to HSE06's gap, without excitons, local fields, phonons or spin–orbit coupling", "program": "dft", "known_error": "We have no test on magnets, and in our tests on 54 other crystals with direct gaps over 1.2 eV, it missed the refractive index measured below the gap by 3% on average."}, "notes": ["In a magnet one shift for all transitions is crude, and those within an ion's own shell, which colour many such crystals, are missing.", "Spin–orbit coupling, which is left out, may change the gap and this spectrum.", "HSE06 can open a false gap in a magnetic chalcogenide, pnictide or intermetallic compound of V, Cr, Fe, Co or Ni that is really a metal, or make a real gap far too wide: in one of our tests three times the measured one.", "The onsets share the error of HSE06's gap. In our tests on 44 magnetic insulators of 3d metals, HSE06 missed the measured gap, mostly an edge of absorption, by 0.7 eV on average, and was usually too wide.", "Coordinates of k are in the reciprocal axes of the conventional cell.", "The remaining notes are on the crystal's structure and ground state.", "r²SCAN can choose the wrong magnetic order, or give one to a crystal that really has none."], "caution": "The crystal's structure or ground state is in some doubt; see the notes after the results.", "structure": {"cell": {"a": 6.345, "b": 10.987, "c": 6.854, "beta": 108.09}, "sites": [["Na", "2a", 0, 0, 0], ["Na", "4g", 0, 0.3373, 0], ["In", "2d", 0, 0.5, 0.5], ["Cr", "4h", 0, 0.1671, 0.5], ["S", "4i", 0.2167, 0, 0.7072], ["S", "8j", 0.2455, 0.3237, 0.7067]], "relaxed_in": "r²SCAN", "starting_structure": "a calculated one from the Alexandria database"}, "values": {"refractive_index_at_long_wavelengths": 2.48, "electronic_permittivity": 6.16, "refractive_index_at_589_nm": 2.69, "refractive_index_at_589_nm_by_polarisation": {"perpendicular to the ab plane": 2.48, "along b": 2.78, "along a": 2.79}, "birefringence_at_long_wavelengths": 0.221, "birefringence_at_589_nm": 0.305, "abbe_number": 7.9, "onset_of_direct_absorption_at_1_per_μm_eV": 2.89, "onset_above_band_gap_eV": 0.21, "onset_of_direct_absorption_at_10_per_μm_eV": 3.1, "direct_absorption_at_589_nm_per_μm": 0, "efficiency_of_an_ideal_solar_cell_0.5_μm_thick_by_direct_absorption_percent": 5.4}, "ground_state": {"method": "r²SCAN", "program": "dft", "energy_above_hull_meV_per_atom": 17, "magnetic_order": "ferromagnetic", "kind_of_order_is_decided_in_this_method": false}, "notes_on_the_results": {"notes": ["Every transition is moved up by 0.72 eV, which makes the least direct gap 2.87 eV, as in HSE06. The band gap in HSE06 is 2.69 eV, and without phonons nothing is absorbed between the two.", "The transition across r²SCAN's least direct gap, at a point near k = (0.61, 0, −0.56), is weak: its Kane energy 2|p|²/m is 0.15 eV, as a mean over polarisations. The first transition at that point whose mean Kane energy is 1 eV or more lies 1.65 eV higher.", "The polarisations' onsets lie close together: their spread, from where one reaches 1 per μm to where all do, is 0.06 eV.", "Up to 10 eV, the mean ε₂, smoothed by 0.1 eV, has peaks of 5.9 at 3.7 eV, 8.3 at 5.1 eV, 6.2 at 7.0 eV and 5.8 at 8.6 eV.", "Sunlight (AM1.5G) offers 4.1 mA/cm² above the band gap of 2.69 eV, of which a film 500 nm thick on a mirror, with no reflection at its front, absorbs 2.5 by direct transitions. With only the radiative loss of a perfect absorber with that gap, a film's efficiency would be 5.4%.", "The remaining notes are on the crystal's structure and ground state.", "The magnetic order is undecided, since the lowest states are too close to rank with confidence.", "The gap depends on the order: in r²SCAN and on the same k-points, another state, with opposed spins and no net moment, has a gap that is 0.24 eV wider.", "Without a U, the gap in r²SCAN of a compound with moments on an open d shell can be several times too narrow."]}, "run_times": {"this_property": ["HSE06 single point with band energies (12 atoms, 36 k-points, bands at 10 k-points, spin-polarised): 46 s on 16 vCPUs (Intel Xeon).", "r²SCAN single point with independent-particle optics (12 atoms, 192 k-points, 110 bands, k·p interpolation between the k-points, spin-polarised): 72 s on 16 vCPUs (Intel Xeon).", "r²SCAN single point with independent-particle optics (12 atoms, 192 k-points, 1 k-point for the optics, 30 empty bands, spin-polarised): 35 s on 16 vCPUs (Intel Xeon).", "Together these used 41 vCPU-minutes."]}}